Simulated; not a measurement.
{"formula": "FeRuIr2", "space_group": "Pmmm", "property": "magnetic ground state among collinear orders", "method": {"name": "r²SCAN", "program": "dft", "known_error": "On metals of V to Ni other than oxides and halides in our tests, it told rightly whether a magnet has a net moment or is an antiferromagnet in 82 of 96, made strong magnets' net moments 14% too large on average, and gave moments to 13 of 22 that have no magnetic order. Its competing phases and elements may have used any of our builds. Put on one zero, their energies agreed within 0.13 meV per atom in nine of ten, but about one magnetic run in fifty ended in another state."}, "notes": ["The moments are spins alone, and a site's is that within a sphere whose radius is about 0.4 of its atom's shortest bond.", "The values with spin–orbit coupling rest on a further run, with no atom moved and the spins started along c. All the others leave it out.", "r²SCAN puts the magnetic metals Cr, Fe and Co too low in energy beside many of their compounds, so one that has been made can seem unstable, most of all where that element is among its competing phases.", "Plain r²SCAN's moments in the antiferromagnetic metals that we tested were about right where the measured ones are large, but 1 to 2 μB too high where those are about 2 μB or less. Plain r²SCAN also gives moments, small or large, to many metals that have no magnetic order."], "caution": "Some of these results are doubtful; see the notes after them.", "values": {"magnetic_order": "antiferromagnetic", "kind_of_order_is_decided_in_this_method": true, "net_moment_μB_per_formula_unit": 0.0, "site_moments_μB": {"Fe": [3.08, -3.08], "Ir": [0.07, -0.07]}, "with_spin_orbit": {"sizes_of_spin_moments_μB": {"Fe": 3.06}}, "without_it_on_the_same_k_points": {"sizes_of_spin_moments_μB": {"Fe": 3.08}}, "list_of_orders": [{"order": "the ground state's order (spins opposed in none of the Fe–Fe pairs at 2.71 Å, none at 3.73 Å, all at 5.38 Å and none at 5.41 Å)", "energy_meV_per_magnetic_atom": -33}, {"order": "parallel spins", "energy_meV_per_magnetic_atom": 0}, {"order": "spins opposed in half of the Fe–Fe pairs at 2.71 Å, none at 3.73 Å, all at 5.38 Å and all at 5.41 Å", "energy_meV_per_magnetic_atom": 11.7}, {"order": "spins opposed in none of the Fe–Fe pairs at 2.71 Å, all at 3.73 Å, none at 5.38 Å and none at 5.41 Å", "energy_meV_per_magnetic_atom": 44}, {"order": "spins opposed in all of the Fe–Fe pairs at 2.71 Å, all at 3.73 Å, all at 5.38 Å and none at 5.41 Å", "energy_meV_per_magnetic_atom": 47}]}, "structure": {"cell": {"a": 2.709, "b": 3.739, "c": 5.358}, "sites": [["Fe", "1a", 0, 0, 0], ["Ru", "1c", 0, 0, 0.5], ["Ir", "2t", 0.5, 0.5, 0.2473]], "relaxed_in": "r²SCAN", "starting_structure": "a calculated one from the Alexandria database"}, "ground_state": {"method": "r²SCAN", "program": "dft", "energy_above_hull_meV_per_atom": 59}, "notes_on_the_results": {"notes": ["By their coarse meshes of k-points, the list's energies can be several meV off.", "Spins are parallel out to 4.62 Å, and opposed in all of the Fe–Fe pairs at 5.36 Å and in none at 5.42 Å. The spins form alternating (001) layers, 5.4 Å apart.", "This is the lowest state found from ten collinear starts. The list's distances and energies, per Fe, are from rougher runs with fewer k-points, on the structure relaxed from parallel spins. With the two compared states relaxed and with the full k-points, this state lies 37 meV per Fe below parallel spins. The list leaves out further states, from +53 up."]}}